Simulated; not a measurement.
{"formula": "SnSbAs2", "space_group": "Cm", "property": "relaxed structure and formation energy", "method": {"name": "r²SCAN+rVV10", "program": "dft"}, "notes": ["A learned potential took the relaxation's first steps, and DFT finished it. No distortion of lower symmetry was looked for, except any that an order of spins or orbitals brings, so the crystal may be unstable against one.", "The values with spin–orbit coupling rest on a further run, with no atom moved. All the others leave it out.", "The hull is built from a list of measured and predicted phases of these elements, in the same method. Most of those were relaxed by a learned potential and then loosely by DFT, which in a few left the potential's cell as it was.", "The states at the Fermi level are averaged over about 0.1 eV.", "A label such as As1 counts that element's sites, in the structure's order.", "Our list of phases has no other structure of this formula, so none was compared."], "values": {"formation_energy_eV_per_atom": -0.023, "energy_above_hull_meV_per_atom": 30, "cohesive_energy_eV_per_atom": 3.12, "band_gap_eV": 0.0, "states_at_fermi_level_per_eV_per_atom": 0.39, "unenhanced_sommerfeld_coefficient_mJ_per_K2_per_mol_of_atoms": 0.91, "density_g_per_cm3": 6.57, "volume_Å3_per_atom": 24.65, "magnetic_order": "none", "formation_energy_with_spin_orbit_eV_per_atom": -0.019, "band_gap_with_spin_orbit_eV": 0.0, "states_at_fermi_level_with_spin_orbit_per_eV_per_atom": 0.39, "dimensions_of_bonding": 3, "is_polar": true, "nearest_neighbours_Å": {"Sb–As": 2.68, "Sn–As": 2.71}, "neighbours": {"Sn": "6 As (5 at 2.71 to 2.88 and 1 at 3.38 Å)", "Sb": "6 As (5 at 2.68 to 2.95 and 1 at 3.32 Å)", "As1": "3 Sb (1 at 2.68 and 2 at 2.95 Å) and 3 Sn (2 at 2.83 and 1 at 3.38 Å)", "As2": "3 Sn (1 at 2.71 and 2 at 2.88 Å) and 3 Sb (2 at 2.85 and 1 at 3.32 Å)"}, "lowest_mixture_of_other_formulas": [{"formula": "SnAs3", "space_group": "R-3m", "share_of_atoms": 0.5, "formation_energy_eV_per_atom": -0.059, "structure_is_by_analogy": true}, {"formula": "SnAs", "space_group": "I4mm", "share_of_atoms": 0.25, "formation_energy_eV_per_atom": -0.094, "structure_is_by_analogy": true}, {"formula": "Sb", "share_of_atoms": 0.25}], "energy_above_that_mixture_meV_per_atom": 30}, "structure": {"cell": {"a": 7.363, "b": 4.029, "c": 7.185, "beta": 112.33}, "sites": [["Sn", "2a", 0, 0, 0], ["Sb", "2a", 0.4985, 0, 0.496], ["As", "2a", 0.2881, 0, 0.7287], ["As", "2a", 0.7768, 0, 0.2245]], "relaxed_in": "r²SCAN+rVV10", "before_relaxation": {"source": "a calculated one from the Alexandria database", "space_group": "Cm", "cell": {"a": 7.445, "b": 4.109, "c": 7.291, "beta": 113.14}, "sites": [["Sn", "2a", 0, 0, 0], ["Sb", "2a", 0.5004, 0, 0.4945], ["As", "2a", 0.2877, 0, 0.724], ["As", "2a", 0.7768, 0, 0.2226]]}}, "notes_on_the_results": {"notes": ["Through its 6 As, Sn shares edges with 6 Sn and 6 Sb, and corners with 6 Sb. Through its 6 As, Sb shares edges with 6 Sn and 6 Sb, and corners with 6 Sn.", "The formation energy is relative to grey Sn, rhombohedral Sb and grey As.", "No moments survive from a start with parallel spins."], "on_the_method": {"known_error": "On compounds with a large volume per atom in our tests, it missed measured formation enthalpies by 0.06 eV per atom and volumes by 1.7% on average. Its competing phases and elements may have used any of our builds. Put on one zero, their energies agreed within 0.13 meV per atom in nine of ten, but about one magnetic run in fifty ended in another state."}}, "run_times": {"relaxation_and_ground_state": ["The learned potential PET-MAD, first guess at the structure, which DFT may not use (4 atoms): 16 s on 4 vCPUs (AMD EPYC).", "r²SCAN+rVV10 single point, 3 runs (4 atoms): from 9 s (288 k-points, light settings) to 15 s (288 k-points, spin-polarised, light settings) on 4 vCPUs (AMD EPYC), summing to 36 s.", "r²SCAN+rVV10 relaxation, 2 runs (4 atoms): 12 s (405 k-points, 9 steps) and 66 s (2,268 k-points, 8 steps) on 16 vCPUs (AMD EPYC).", "r²SCAN+rVV10 single point with band energies (4 atoms, 480 k-points, bands at 554 k-points): 11 s on 16 vCPUs (AMD EPYC).", "r²SCAN+rVV10 single point with density of states (4 atoms, 1,372 k-points): 16 s on 16 vCPUs (AMD EPYC).", "r²SCAN+rVV10+SOC single point with density of states (4 atoms, 1,372 k-points): 43 s on 16 vCPUs (AMD EPYC).", "Together these used 43 vCPU-minutes."]}}